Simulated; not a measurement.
{"formula": "CaPt3Al2", "space_group": "P6/mmm", "property": "phonon-limited electrical resistivity", "method": {"name": "An attempt at harmonic phonons and their coupling to the electrons by linear response in r²SCAN, without spin–orbit coupling, and then at the Boltzmann equation, whose result our own script scales to the converged plasma energy", "program": "dft", "known_error": "In our tests, several metals that have been made had an imaginary phonon in PBEsol, and of the 48 that didn't, three had one in r²SCAN."}, "notes": ["The DFT code relaxed the crystal again in r²SCAN, where its volume is the same. Linear response gave its harmonic phonons and their coupling to the electrons, on a mesh that stands for a supercell 11 Å wide. The electrons' smearing of 0.4 eV, with which the phonons were calculated, can hide a weak charge-density wave. For the sums over the Fermi surface, the phonons and their coupling were interpolated onto a much denser mesh.", "Spin–orbit coupling is left out, which may matter with Pt."], "caution": "Some of these results are doubtful; see the notes after them.", "values": {"resistivity_300K_microohm_cm": null}, "structure": {"cell": {"a": 5.596, "c": 3.899}, "sites": [["Ca", "1a", 0, 0, 0], ["Pt", "3g", 0.5, 0, 0.5], ["Al", "2c", "1/3", "2/3", 0]], "relaxed_in": "r²SCAN", "starting_structure": "a calculated one, made by putting other elements into a structure from the Materials Project or the Crystallography Open Database and relaxing it with the learned potential PET-OMat"}, "ground_state": {"method": "r²SCAN", "program": "dft", "energy_above_hull_meV_per_atom": 9, "magnetic_order": "none"}, "notes_on_the_results": {"notes": ["No value is given. Its phonons are real at the calculated wavevectors but come out imaginary between them, as they do in a crystal that is nearly unstable, or on a mesh that is too coarse. One such is 5.0i meV, which may be a real instability or the interpolation's fault. There were 3 runs, in which the phonons' mesh, the k-points and the Fermi surface's mesh stood for supercells of the following widths. At 11, 34 and 90 Å, some phonons came out imaginary between the calculated wavevectors, and λ was 0.29. At 16, 31 and 94 Å, a calculated phonon was imaginary, at 2.3i meV. At 19, 39 and 117 Å, some phonons came out imaginary between the calculated wavevectors. No larger mesh was tried, by our limits on a calculation's memory and time. The last run that gave numbers is the one at 11, 34 and 90 Å.", "The run's numbers follow all the same. They may be far off.", "By the Boltzmann equation, phonons give a perfect crystal 10.2 μΩ cm at 300 K, as the inverse of its mean conductivity. It is 25.2 in the plane of a and b, and 4.65 along c.", "Carriers, in r²SCAN: a plasma energy of 5.77 eV, 0.23 states per eV per atom at the Fermi level, and a root mean square speed of 0.99 × 10⁶ m/s. The plasma energy is a root mean square over directions. It is 3.37 in the plane of a and b, and 8.79 along c.", "Scattering: λ = 0.29, and λ_tr = 0.33 with each collision counted by how much it turns the current. Half of λ_tr comes from phonons under 9.1 meV. The lifetime, by Drude's formula, is 14.4 fs.", "In μΩ cm, the resistivity is 1207 λ_tr over the square of the plasma energy in eV, times 0.97 for how fully 300 K excites the phonons, and times 0.88 for the rest: the current favours the states that scatter least, and the bands change within kT of the Fermi level. With only the temperature and the phonons' excitation changed, as in Ziman's formula, it rises by 0.354% per K at 300 K, and falls to 1.99 μΩ cm at 77 K, where that formula errs high. Half of the resistivity at 77 K comes from phonons under 7.8 meV.", "The mean free path, weighted by the current, is 16.6 nm. A square wire 8 nm wide along c, the best of three directions at right angles, would have 8.20 μΩ cm, if its walls scatter every electron diffusely. Wires in other directions may differ: in our two tests on cubic metals, they gave up to 7% more in NiAl, and about twice as much in ReO₃.", "By Drude's formula, the resistivity is scaled from the plasma energy on the Fermi surface's mesh to the converged one. The mean free path isn't scaled, and its change with the mesh isn't given. With an eighth of the points on the mesh for the Fermi surface, the resistivity comes out within 1%, and the wire's differs by under 1%. The full mesh's density of states is within 3% of the converged one. These numbers are from the run at 11, 34 and 90 Å. At q = (0.5, 0, 0.5) in the reciprocal axes of the cell that is given, where a distortion would double the primitive cell, the phonons are merely interpolated, so an instability there could be missed. The usual correction of the interpolated phonons, from a finer mesh of k-points, couldn't be had, so they are interpolated plainly, which can put λ a fifth or more off."]}, "run_times": {"this_property": ["r²SCAN single point, 2 runs (6 atoms): 10 s (96 k-points) and 14 s (1,053 k-points) on 4 vCPUs (Intel Xeon).", "r²SCAN relaxation (6 atoms, 490 k-points, 5 steps): 14 s on 4 vCPUs (Intel Xeon).", "r²SCAN relaxation (6 atoms, 1,053 k-points, 4 steps): 28 s on 16 vCPUs (Intel Xeon).", "r²SCAN DFPT electron–phonon coupling with its ground state, Boltzmann resistivity and Eliashberg equations (6 atoms, 324 k-points, 12-point q-mesh, 6,144-point fine k- and q-mesh): 10 min on 16 vCPUs (Intel Xeon).", "r²SCAN DFPT electron–phonon coupling with its ground state, Boltzmann resistivity and Eliashberg equations, completed despite an imaginary phonon, 2 runs (6 atoms): 3.3 min (288 k-points, 36-point q-mesh, 7,776-point fine k- and q-mesh) and 5.2 min (640 k-points, 80-point q-mesh, 17,280-point fine k- and q-mesh) on 60 vCPUs (AMD EPYC).", "Together these used 11 vCPU-hours."]}}